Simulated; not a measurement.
{"formula": "Cu4SiP10", "space_group": "R3m", "property": "band gap", "method": {"name": "HSE06, without phonons or spin–orbit coupling", "program": "dft", "known_error": "In our tests HSE06 closed several narrow gaps, of up to 0.3 eV, and an optical one of 0.75 eV. A zero can also be false where the real crystal has a lower symmetry."}, "structure": {"cell": {"a": 7.048, "c": 17.418}, "sites": [["Cu", "3a", 0, 0, 0], ["Cu", "9b", 0.1313, 0.8687, 0.4697], ["Si", "3a", 0, 0, 0.5875], ["P", "3a", 0, 0, 0.1261], ["P", "9b", 0.1653, 0.8347, 0.8309], ["P", "9b", 0.1648, 0.8352, 0.3355], ["P", "9b", 0.1668, 0.8332, 0.9546]], "relaxed_in": "r²SCAN", "starting_structure": "a guess, made by putting other elements into another crystal's structure, and relaxing or resizing it with learned potentials"}, "values": {"band_gap_eV": 0.0}, "ground_state": {"method": "r²SCAN", "program": "dft", "energy_above_hull_meV_per_atom": 66, "band_gap_eV": 0.0, "magnetic_order": "none"}, "notes_on_the_results": {"notes": ["The valence and conduction bands overlap, by at least 0.36 eV."]}, "run_times": {"this_property": ["HSE06 single point with band energies (15 atoms, 4×4×4 k-mesh, bands at 2 k-points): 48 s on 16 vCPUs (AMD EPYC)."]}}